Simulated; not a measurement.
{"formula": "RhPd2Ag", "space_group": "R-3m", "property": "magnetic ordering temperature, exchange couplings and magnons", "method": {"name": "r²SCAN linear response, with a classical Monte Carlo", "program": "The DFT code and UppASD 6.0.2"}, "notes": ["The spins are turned slightly, with all the electrons free to relax, and the energy is mapped on E = −Σ J e·e over pairs of unit vectors, so a positive J favours parallel spins.", "The Curie–Weiss temperature is much rougher than an ordering temperature, and can have the wrong sign where couplings compete.", "A coupling's neighbours are the number of such pairs that an atom of its first site has, on average.", "The remaining notes are on the crystal's structure and ground state.", "r²SCAN can give a metal moments that are too large, or that the real one lacks, and can choose the wrong order."], "caution": "Some of these results are doubtful; see the notes after them.", "structure": {"cell": {"a": 2.777, "c": 27.367}, "sites": [["Rh", "3a", 0, 0, 0], ["Pd", "6c", 0, 0, 0.2526], ["Ag", "3b", 0, 0, 0.5]], "relaxed_in": "r²SCAN", "starting_structure": "a calculated one from the Alexandria database"}, "values": {"curie_temperature_K": 458, "mean_field_temperature_K": 801, "curie_weiss_temperature_K": 769, "model_keeps_the_order": true, "magnon_bandwidth_meV": 869, "mean_spins_with_what_they_induce_μB": {"Rh": 1.25, "Pd": 0.31}, "chief_couplings": [{"pair": "Rh–Pd", "distance_Å": 2.73, "neighbours": 6, "J_meV": 17.7}, {"pair": "Rh–Pd", "distance_Å": 3.89, "neighbours": 6, "J_meV": 1.8}, {"pair": "Rh–Pd", "distance_Å": 4.78, "neighbours": 12, "J_meV": 1.3}, {"pair": "Rh–Pd", "distance_Å": 11.44, "neighbours": 12, "J_meV": -0.3}, {"pair": "Rh–Pd", "distance_Å": 11.44, "neighbours": 6, "J_meV": 0.21}, {"pair": "Rh–Pd", "distance_Å": 11.44, "neighbours": 6, "J_meV": -0.19}, {"pair": "Rh–Rh", "distance_Å": 2.78, "neighbours": 6, "J_meV": 35.0}, {"pair": "Rh–Rh", "distance_Å": 5.55, "neighbours": 6, "J_meV": -5.4}, {"pair": "Rh–Rh", "distance_Å": 8.33, "neighbours": 6, "J_meV": -2.2}, {"pair": "Pd–Pd", "distance_Å": 2.78, "neighbours": 6, "J_meV": 5.8}]}, "ground_state": {"method": "r²SCAN", "program": "dft", "energy_above_hull_meV_per_atom": 78, "magnetic_order": "ferromagnetic"}, "notes_on_the_results": {"notes": ["In this calculation it is a metal.", "All of one atom's couplings add up to: Rh +286, Pd +113 meV. The model fades them out between 12 and 24 Å, and each sum is of the faded ones, though the chief couplings are given whole.", "In the model this order is stable against every small turn, so no spiral, canting or other order lies lower.", "Pairs with the small moments of Pd carry 56% of the couplings. Such moments change their size as they turn, which the model leaves out, so the temperatures are rough.", "The magnons are from linear spin-wave theory without anisotropy, and the stiffness D of ħω = Dq² is 517 meV Å², the geometric mean of three principal values that run from 420 to 570. That is an exchange stiffness A of 6.4 pJ/m. But the long waves depend too much on distant couplings for that to be given as a value. The higher magnons would be broadened by the electrons' spin flips.", "The response is on a k-mesh of 1,568 points, with a smearing of 0.1 eV.", "A metal's distant couplings converge slowly. In our test on 142 metals of up to 16 atoms, by the force theorem, a k-mesh 1.5 times as fine, with the couplings faded out by 36 Å, changed the mean-field temperature by a median 1%. It changed those stiffnesses and magnon speeds that we would give as values by a median 3%, and one in ten by over 14%, and it reversed the order's stability against small turns in 9 of the metals.", "The remaining notes are on the crystal's structure and ground state.", "The ground state leaves out spin–orbit coupling, which is strong on Rh, and can change or remove the moments, and with them the order and any gap."]}, "run_times": {"this_property": ["r²SCAN single point (4 atoms, 256 k-points, spin-polarised, light settings): 9 s on 4 vCPUs (Intel Xeon).", "r²SCAN single point with exchange couplings (4 atoms, 1,568 k-points, spin-polarised): 7.7 min on 8 vCPUs (Intel Xeon).", "UppASD, classical Heisenberg Monte Carlo temperature scan with the model's ground state and spin waves (3 spins and 4,275 couplings per cell, supercells of some thousands of spins): 13 min on 4 vCPUs (AMD EPYC).", "Together these used 1.9 vCPU-hours."]}}